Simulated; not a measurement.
{"formula": "Bi6MgO8(SO4)2", "space_group": "C2", "property": "point defect", "of": {"defect": "Mg vacancy"}, "method": {"name": "r²SCAN supercell at one k-point, searched from several starting structures in PBEsol, corrected for its size, and set against HSE06's band edges", "program": "VASP 6.6.1, with our DFT code for the band edges and the permittivity, and pydefect 0.10.1 for the correction"}, "notes": ["Charges from +4 to −2 were calculated, in a supercell of 75 atoms whose images lie 11.3 Å apart. There, at one mean-value k-point, away from Γ, VASP relaxed 41 defect structures with PBEsol, and then, with r²SCAN, the best at each charge that the defect held. A relaxation stops, often at its first step in the second functional, once it is predicted to gain under 4 meV more in the first or 8 meV in the second, and that gain is counted. One that runs out of steps may have up to 50 meV left. The size correction (after Kumagai and Oba) uses a static permittivity of 13 to 28 by axis.", "The band edges are HSE06's, by our DFT code, 4.3 eV apart. Aligned by the mean electrostatic potential, HSE06's valence-band top lies 0.55 eV below r²SCAN's, and its conduction-band bottom 0.23 eV above r²SCAN's, whose gap is 3.52 eV with the supercell's settings. These values leave out spin–orbit coupling, which narrows the ground state's gap by 0.33 eV. Unless it is said below, a deep level stays put while those edges move, so its depth changes by that edge's shift.", "Only the nearest neighbours are listed, so longer bonds may be left out.", "The remaining notes are on the crystal's structure and ground state.", "With spin–orbit coupling a gap in r²SCAN is usually too narrow, so it needn't be nearer the real one than the gap without."], "caution": "Some of these results are doubtful; see the notes after them.", "values": {"stable_charges": null, "transition_levels": null, "formation_energy_with_fermi_level_at_valence_band_top_eV": null, "formation_energy_with_fermi_level_in_mid_gap_eV": null}, "structure": {"cell": {"a": 15.557, "b": 5.543, "c": 11.347, "beta": 131.85}, "sites": [["Bi", "4c", 0.0221, 0, 0.6947], ["Bi", "4c", 0.1535, 0.5054, 0.6457], ["Bi", "4c", 0.1608, 0.5787, 0.9906], ["Mg", "2a", 0, 0.9898, 0], ["S", "4c", 0.142, 0.4674, 0.2733], ["O", "2b", 0, 0.2774, 0.5], ["O", "2b", 0, 0.7558, 0.5], ["O", "4c", 0.0696, 0.4965, 0.3145], ["O", "4c", 0.093, 0.9313, 0.9436], ["O", "4c", 0.1061, 0.2437, 0.1776], ["O", "4c", 0.1192, 0.6775, 0.1723], ["O", "4c", 0.1622, 0.7286, 0.8111], ["O", "4c", 0.1729, 0.2339, 0.8141], ["O", "4c", 0.2348, 0.9551, 0.5871]], "relaxed_in": "r²SCAN", "starting_structure": "a guess, made by putting other elements into another crystal's structure, and relaxing or resizing it with learned potentials"}, "ground_state": {"method": "r²SCAN", "program": "our DFT code", "energy_above_hull_meV_per_atom": 0, "magnetic_order": "none"}, "notes_on_the_results": {"notes": ["The defect's levels aren't settled, since at a charge of +4 the whole cell rearranged. Started from the same rearrangement, the perfect supercell gains nothing that matters in PBEsol, so the rearrangement is the defect's own, and reaches too far for this cell.", "The study goes on without counting those runs of the defect, so none of the numbers below is settled. That leaves no calculated state at a charge of +4, though one there may be stable. It may lie far lower, so any formation energy below may be far too high, and any charge beyond those that were calculated is a guess. As the Fermi level rises through the gap, the defect's charge goes from +2 to +1, then −2. (+2/+1) lies 0.30 eV above the valence-band top and 4.00 eV below the conduction-band bottom. (+1/−2) lies 1.63 eV above the valence-band top and 2.67 eV below the conduction-band bottom. It takes more than one electron at once (negative U), and there the charge 0 lies 0.51 eV higher and −1 lies 0.22 eV higher with its hole self-trapped (and its self-interaction taken out).", "At a charge of −2, its 6 nearest O (at first 1.96 to 2.33 Å away) move by 0.1 to 0.5 Å outwards. At a charge of +1, with one unpaired electron and 93% of the atoms' spin on two O, one O atom nearby moves 3.4 Å, into the empty site, and then has 1 O at 1.32 Å. At a charge of +2, one O atom nearby moves 2.9 Å, into the empty site, and then has 1 O at 1.26 Å, while one other O atom moves 2.7 Å.", "Formation energy, not settled: 1.31 eV with the Fermi level in mid-gap (0.42 eV at the valence-band top and −2.99 eV at the conduction-band bottom), under the conditions of growth that favour the defect most, with a chemical potential, counted from the element at 0 K, of −5.58 eV for Mg, in equilibrium with O₂ gas at 1000 K and 1 bar, solid Bi₁₄O₂₀(SO₄) from the Materials Project and solid Bi₂O₂(SO₄) from OQMD. Under the conditions that favour it least, it costs 1.75 eV more. Where the energy is below zero, the defect would form until it had moved the Fermi level.", "At a charge of −1 the defect can capture an electron from the conduction-band bottom, which frees 2.89 eV. Its luminescence isn't settled, since its levels aren't, so these numbers are only for information. The atoms then move, by 5.5 amu^½ Å in mass-weighted distance, and give 1.17 eV to phonons, so the emission peaks at 1.72 eV. Of that relaxation, 0.43 eV is the correction for the cell's size, mostly for the ions' polarisation beyond it. The motion and its forces are only those within the cell. By the forces that set off that motion, the phonons' mean energy is 43 meV, and so the Huang–Rhys factor is 28. That makes the band 0.53 eV wide at half its height in the cold, and 0.64 eV at 300 K. The two states' parabolas cross 0.63 eV up, which is the classical barrier to capture without light. Any error in HSE06's gap passes into these energies. This capture is at the level (−1/−2), 1.41 eV above the valence-band top and 2.89 eV below the conduction-band bottom. That isn't among the levels above, since the state at a charge of −1 misses being stable by 0.22 eV where it comes nearest. In that state the hole traps itself. 80% of its orbital is on one O, with 6% on another O nearby. The first O's 2 bonds to Bi, of 2.07 to 2.23 Å, lengthen by between 0.09 and 0.21 Å. The O moves 0.28 Å relative to those neighbours.", "At a charge of +4, +2 and 0 at least one starting structure didn't settle, or rearranged the whole cell, and is left out. At a charge of 0 or above, the vacancy's holes can bond the anions around it in many ways. So further starting structures brought those anions together, or moved one towards the empty site. The most promising new structures, if any, were also relaxed in r²SCAN, and count where it finds them clearly lower. A still lower one isn't ruled out.", "These further numbers aren't settled. A state at a charge of +3 isn't counted, since this method can't put a further, loosely held hole on the same footing as the trapped first one. A state at a charge of +4 isn't counted, since the whole cell rearranged. If they are counted, then by r²SCAN's own states, at +4, +3, +2, +1, 0, −1 and −2, without the trapped one, (+3/+1) lies 1.15 eV above the valence-band top, and the uncounted state at a charge of +4 misses being stable by 0.66 eV.", "The remaining notes are on the crystal's structure and ground state.", "Without spin–orbit coupling, a wide gap in r²SCAN of an oxide of Bi is typically within about 10% of the measured edge of absorption."], "on_the_method": {"known_error": "This sort of defect wasn't checked systematically, but donors' levels deeper than 0.1 eV were 0.4 eV from measured ones on average, and anion vacancies' 0.6 eV; formation energies were 0.5 eV off for Schottky and Frenkel pairs, nearly all in halides, and a like calculation of neutral oxygen vacancies was 0.8 eV off."}}, "run_times": {"this_property": ["Our DFT code, r²SCAN single point (25 atoms, 24 k-points): 19 s on 4 vCPUs (Intel Xeon).", "Our DFT code, HSE06 single point with band energies (25 atoms, 24 k-points, bands at 1 k-point): 2.5 min on 16 vCPUs (Intel Xeon).", "Our DFT code, r²SCAN single point with band energies (25 atoms, 72 k-points, bands at 4 k-points): 15 s on 16 vCPUs (Intel Xeon).", "Our DFT code, r²SCAN DFPT Γ-point phonons, permittivity and Born charges with their ground state (25 atoms, 24 k-points, further k-points of its own for the field's response): 2.3 min on 16 vCPUs (Intel Xeon).", "pydefect, finite-size charge corrections, 41 runs: 2 to 4 s each on 4 vCPUs (AMD EPYC), summing to 1.9 min.", "Its runs, timed or not, include those on the perfect crystal, and any on an element, but not those behind its hull of competing phases."]}}